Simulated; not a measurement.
{"formula": "CuAl0.25In0.75Se2", "space_group": "I-42d", "property": "random alloy", "of": {"alloy": "CuAl1-xInxSe2", "x": 0.75}, "method": {"name": "r²SCAN on a special quasirandom cell of 96 atoms, at 0 K and without the entropy of mixing; the gap is HSE06's without spin–orbit coupling, self-consistent on one k-point, plus what a dense mesh adds in the end members, and with degenerate band edges averaged", "program": "The DFT code, and icet 4.0 for the arrangement", "known_error": "In our tests on 14 alloys of tetrahedral semiconductors, the gap (with spin–orbit coupling, where that was calculated) was on average 0.2 eV narrower than the measured one (mostly at low temperature); outside the nitrides the bowing was on average 0.1 eV off, and usually too small; and six alloys' interaction parameters lay on average 0.03 eV from those fitted to phase diagrams, usually above."}, "notes": ["The gap with spin–orbit coupling is HSE06's, less the 0.04 eV that the coupling takes from the end members' gaps in r²SCAN, in proportion.", "The distances are means over each shared site's 4 nearest atoms."], "structure": {"cell": {"a": 5.748, "c": 11.526}, "sites": [["Cu", "4a", 0, 0, 0], [{"Al": 0.25, "In": 0.75}, "4b", 0, 0, 0.5], ["Se", "8d", 0.2284, 0.25, 0.125]], "relaxed_in": "r²SCAN", "starting_structure": "one between the relaxed CuAlSe2 and CuInSe2, both begun in the structure of CuAlSe2, which is a measured one from the Crystallography Open Database"}, "values": {"band_gap_eV": 1.06, "band_gap_with_spin_orbit_eV": 1.02, "gap_type": "direct", "valence_top_at": "Γ", "conduction_bottom_at": "Γ", "bowing_at_this_x_eV": 0.38, "end_members_gaps_in_this_structure_eV": {"CuAlSe2": 2.28, "CuInSe2": 0.75}, "mixing_energy_meV_per_atom": 4.7, "interaction_parameter_eV_per_shared_site": 0.101, "formation_energy_eV_per_atom": -0.603, "density_g_per_cm3": 5.48, "volume_Å3_per_atom": 23.8, "volume_above_vegards_law_percent": 0.0, "mean_nearest_neighbour_distances_Å": {"Al–Se": 2.43, "In–Se": 2.61}}, "measured": ["Measured on CuIn0.75Al0.25Se2 (alloy, I-42d): band gap 1.25 eV (film, long-wavelength edge of solar-cell quantum efficiency).", "Measured on CuIn0.75Al0.25Se2 (alloy, I-42d): band gap 1.2 eV (film, optical transmission)."], "ground_state": {"method": "r²SCAN", "program": "dft", "energy_above_hull_meV_per_atom": 5}, "notes_on_the_results": {"notes": ["The structure is the supercell's average, in CuAlSe2's symmetry, and the atoms lie up to 0.21 Å from its sites. A learned potential took the relaxation's first steps, and DFT finished it.", "The formation energy is relative to fcc Cu, tetragonal In, fcc Al and trigonal Se.", "Another structure of this formula, one from the Materials Project in space group P1, lies 1 meV per atom below the crystal, which counts as a tie, and has nearly the same volume."]}, "run_times": {"this_property": ["r²SCAN single point, 2 runs (8 atoms): 6 s (245 k-points) and 9 s (75 k-points, spin-polarised) on 4 vCPUs.", "r²SCAN relaxation (8 atoms, 75 k-points, 4 steps): 11 s on 4 vCPUs (Intel Xeon Platinum 8488C).", "r²SCAN single point with band energies, 2 runs (8 atoms, 75 k-points): 7 s (bands at 38 k-points) and 8 s (bands at 11 k-points) on 4 vCPUs.", "The learned potential PET-MAD, first guess at the structure, which DFT may not use (8 atoms): 12 s on 4 vCPUs (AMD EPYC).", "r²SCAN single point, 8 runs (8 atoms): from 12 s (75 k-points, spin-polarised) to 36 s (200 k-points, spin-polarised, light settings) on 4 vCPUs, summing to 3.1 min.", "r²SCAN relaxation, 3 runs (8 atoms): from 12 s (75 k-points, 5 steps) to 46 s (200 k-points, 4 steps) on 4 vCPUs (Intel Xeon), summing to 77 s.", "r²SCAN relaxation (96 atoms, 2×2×2 k-mesh, 4 steps): 3.5 min on 16 vCPUs (Intel Xeon).", "r²SCAN single point with band energies, 4 runs (8 atoms): from 9 s (12 k-points, bands at 2 k-points) to 33 s (245 k-points, bands at 105 k-points) on 4 vCPUs, summing to 78 s.", "r²SCAN single point with band energies, 2 runs: 34 s (8 atoms, 245 k-points, bands at 336 k-points) and 42 s (96 atoms, 1 k-point, bands at 1 k-point) on 16 vCPUs (Intel Xeon).", "The learned potential PET-MAD, relaxations of the shaken end members, with the choice of their supercell (96 atoms): 60 s on 4 vCPUs (AMD EPYC).", "HSE06 single point with band energies, 4 runs (8 atoms, bands at 2 k-points): from 17 s to 33 s (both of those: 12 k-points) on 16 vCPUs, summing to 98 s.", "icet and the learned potential PET-MAD, search for a special quasirandom structure, and its relaxation to start DFT from (96 atoms): 49 s on 4 vCPUs (AMD EPYC).", "r²SCAN+SOC single point with band energies, 2 runs (8 atoms, 12 k-points, bands at 2 k-points): 22 to 45 s each on 4 vCPUs.", "HSE06 single point with unfolded bands (96 atoms, 1 k-point, bands at 1 k-point): 25 min on 32 vCPUs (Intel Xeon).", "Together these used 16 vCPU-hours.", "Its runs, timed or not, include those on its pure end members."]}}